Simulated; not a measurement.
{"formula": "YCo3O6", "space_group": "C2/m", "property": "point defect", "of": {"defect": "Cl on O's site", "site": ["O", "8j", 0.2319, 0.3345, 0.6928]}, "method": {"name": "r²SCAN supercell at one k-point, searched from several starting structures in PBEsol, corrected for its size, and set against HSE06's band edges", "program": "VASP 6.6.1, with our DFT code for the band edges and the permittivity, and pydefect 0.10.1 for the correction"}, "notes": ["Each charge's spin was chosen at a k-point that splits degenerate levels, and in PBEsol unless another came close there, so a higher one may be the true one. Only the nearest neighbours are listed, so longer bonds may be left out. The host's Co may turn high-spin beside a defect, which wasn't sought, so lower states may have been missed.", "The remaining notes are on the crystal's structure and ground state.", "The gap in r²SCAN is typically 20 to 30% too narrow, by our tests."], "caution": "Some of these results are doubtful; see the notes after them.", "values": {"stable_charges": null, "transition_levels": null, "formation_energy_with_fermi_level_at_valence_band_top_eV": null, "formation_energy_with_fermi_level_in_mid_gap_eV": null}, "structure": {"cell": {"a": 4.881, "b": 8.448, "c": 5.452, "beta": 107.28}, "sites": [["Y", "2a", 0, 0, 0], ["Co", "2d", 0, 0.5, 0.5], ["Co", "4h", 0, 0.1682, 0.5], ["O", "4i", 0.2277, 0, 0.6907], ["O", "8j", 0.2319, 0.3345, 0.6928]], "relaxed_in": "r²SCAN", "starting_structure": "a guess, made by putting other elements into another crystal's structure, and relaxing or resizing it with learned potentials"}, "ground_state": {"method": "r²SCAN", "program": "our DFT code", "energy_above_hull_meV_per_atom": 5, "magnetic_order": "none"}, "notes_on_the_results": {"notes": ["Charges from +1 to −3 were calculated, in a supercell of 80 atoms whose images lie 9.8 Å apart. There, at one mean-value k-point, away from Γ, VASP relaxed 23 defect structures with PBEsol, and then, with r²SCAN, the best at each charge that the defect held. A relaxation stops, often at its first step in the second functional, once it is predicted to gain under 4 meV more in the first or 8 meV in the second, and that gain is counted. One that runs out of steps may have up to 50 meV left. The size correction (after Kumagai and Oba) uses a static permittivity of 11.2 to 11.6 by axis. Of two sites it is on the one that is lowest at a charge of +1, by 0.05 eV in PBEsol. Its other charges were started only there, and on another site its levels may differ.", "The band edges are HSE06's, by our DFT code, 4.2 eV apart. Aligned by the mean electrostatic potential, HSE06's valence-band top lies 1.58 eV below r²SCAN's, and its conduction-band bottom 0.77 eV above r²SCAN's, whose gap is 1.82 eV with the supercell's settings. Unless it is said below, a deep level stays put while those edges move, so its depth changes by that edge's shift.", "The defect's levels aren't settled, since at a charge of −3 a run didn't finish or didn't settle.", "The study goes on without counting those runs of the defect, so none of the numbers below is settled. As the Fermi level rises through the gap, the defect's charge goes from +1 to 0, then −1, then −2. (+1/0) lies 2.46 eV above the valence-band top and 1.71 eV below the conduction-band bottom. (0/−1) lies 2.88 eV above the valence-band top and 1.29 eV below the conduction-band bottom. (−1/−2) lies 3.44 eV above the valence-band top and 0.73 eV below the conduction-band bottom. A missing state could only deepen the donor level.", "At a charge of +1, it has 3 Co at 2.21 to 2.34 Å and 1 Y at 2.55 Å, where O had 3 Co at 1.91 Å and 1 Y at 2.27 Å, and lies 0.6 Å off the site. At a charge of 0, with one unpaired electron and 74% of the atoms' spin on one Co, it has 3 Co at 2.27 to 2.54 Å, 2 Y at 2.56 to 3.04 Å and 2 O at 2.69 to 2.75 Å, where O had 3 Co at 1.91 Å, 1 Y at 2.27 Å and 2 O at 2.83 Å, and lies 0.8 Å off the site. At a charge of −1, with two unpaired electrons and 81% of the atoms' spin on two Co, it has 3 Co at 2.28 to 2.59 Å, 2 Y at 2.54 to 2.95 Å and 3 O at 2.70 to 2.76 Å, where O had 3 Co at 1.91 Å, 1 Y at 2.27 Å and 2 O at 2.83 Å, and lies 0.9 Å off the site. At a charge of −2, with three unpaired electrons and 82% of the atoms' spin on three Co, it has 3 Co at 2.38 to 2.67 Å, 2 Y at 2.48 to 2.87 Å and 3 O at 2.71 to 2.77 Å, where O had 3 Co at 1.91 Å, 1 Y at 2.27 Å and 2 O at 2.83 Å, and lies 1.0 Å off the site.", "Formation energy, not settled: 3.13 eV with the Fermi level in mid-gap (1.04 eV at the valence-band top and 1.47 eV at the conduction-band bottom), with chemical potentials, counted from the elements at 0 K, of −1.20 eV for Cl and −0.78 eV for O, in equilibrium with Cl₂ gas at 1000 K and 1 bar, solid Co₂O₃ (structure by analogy) and solid Co₃O₄ from the Materials Project. By these energies the crystal can't form from O₂ at 1000 K and 1 bar (−1.10 eV for O), so, of the growths that its competing phases allow, the one that needs the least of that gas is taken, whether or not it is the best. These energies put the crystal 5 meV per atom above its competing phases of other formulas, which is within the functional's error, so it is taken as level with them, which narrows the chemical potentials' range or fixes them.", "At a charge of 0 the defect can capture a hole from the valence-band top, which frees 2.46 eV. Its luminescence isn't settled, since its levels aren't, so these numbers are only for information. The atoms then move, by 2.2 amu^½ Å in mass-weighted distance, and give 0.68 eV to phonons, so the emission peaks at 1.78 eV. Of that relaxation, 0.15 eV is the correction for the cell's size, mostly for the ions' polarisation beyond it. The motion and its forces are only those within the cell. By the forces that set off that motion, the phonons' mean energy is 45 meV, and so the Huang–Rhys factor is 15. That makes the band 0.41 eV wide at half its height in the cold, and 0.49 eV at 300 K. The two states' parabolas cross 1.2 eV up, which is the classical barrier to capture without light. Any error in HSE06's gap passes into these energies.", "At a charge of −3 at least one starting structure didn't settle, or rearranged the whole cell, and is left out."], "on_the_method": {"known_error": "Twenty donors' levels were 0.15 eV from measured ones on average, but the seven deeper than 0.1 eV were 0.4 off and the worst 1.4; formation energies were 0.5 eV off for Schottky and Frenkel pairs, nearly all in halides, and a like calculation of neutral oxygen vacancies was 0.8 eV off."}}, "run_times": {"this_property": ["Our DFT code, r²SCAN single point (10 atoms, 100 k-points): 6 s on 4 vCPUs (Intel Xeon).", "Our DFT code, HSE06 single point with band energies (10 atoms, 100 k-points, bands at 9 k-points): 79 s on 16 vCPUs (Intel Xeon).", "Our DFT code, r²SCAN single point with band energies (10 atoms, 180 k-points, bands at 4 k-points): 9 s on 4 vCPUs (Intel Xeon).", "Our DFT code, r²SCAN DFPT Γ-point phonons, permittivity and Born charges with their ground state (10 atoms, 180 k-points, further k-points of its own for the field's response): 33 s on 16 vCPUs (Intel Xeon).", "pydefect, finite-size charge corrections, 26 runs: 2 to 3 s each on 4 vCPUs (AMD EPYC), summing to 59 s.", "Its runs, timed or not, include those on the perfect crystal, and any on an element, but not those behind its hull of competing phases."]}}